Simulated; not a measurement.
{"formula": "Ca2LaMoO6", "space_group": "P2_1/c", "property": "refractive index and optical absorption", "method": {"name": "r²SCAN+U by independent particles, moved to HSE06's gap, without excitons, local fields, phonons or spin–orbit coupling", "program": "dft", "known_error": "We have no test on magnets, and in our tests on 54 other crystals with direct gaps over 1.2 eV, it missed the refractive index measured below the gap by 3% on average."}, "notes": ["Those differ slightly, which adds to the error of any difference between the runs, and can by itself fail a check.", "In a magnet one shift for all transitions is crude, and those within an ion's own shell, which colour many such crystals, are missing. r²SCAN+U misplaces the f levels of La, so the transitions from or to them are unreliable.", "The onsets share the error of HSE06's gap. In our one test on a magnet of a 4d or 5d metal HSE06's gap was about 2 eV wider than the measured one, and in 44 magnetic insulators of 3d metals it missed by 0.7 eV on average.", "Coordinates of k are in the reciprocal axes of the conventional cell.", "The remaining notes are on the crystal's structure and ground state.", "The gap in r²SCAN+U may be too narrow, but a U on Mo or W can also open a gap in a crystal that is really a metal.", "r²SCAN+U can choose the wrong magnetic order, or give one to a crystal that really has none.", "A U can give moments to a compound with one d electron that really has none, as it does the metal SrVO₃, and VO₂, whose ions really pair."], "caution": "Some of these results are doubtful; see the notes after them.", "structure": {"cell": {"a": 5.608, "b": 5.981, "c": 9.964, "beta": 124.37}, "sites": [["Ca", "4e", 0.2283, 0.0523, 0.7379], ["La", "2a", 0, 0, 0], ["Mo", "2d", 0.5, 0, 0.5], ["O", "4e", 0.1694, 0.1598, 0.4566], ["O", "4e", 0.2492, 0.7197, 0.4149], ["O", "4e", 0.3999, 0.0769, 0.2755]], "relaxed_in": "r²SCAN+U (U = 2.7 eV on Mo)", "starting_structure": "a guess, made by putting other elements into a known structure and scaling its cell"}, "values": {"refractive_index_at_long_wavelengths": 2.16, "electronic_permittivity": 4.68, "refractive_index_at_589_nm": 2.04, "refractive_index_at_589_nm_by_polarisation": {"at 47° from c": 1.89, "along b": 2.04, "at 13° from a": 2.22}, "birefringence_at_long_wavelengths": 0.09, "birefringence_at_589_nm": 0.333, "abbe_number": null, "onset_of_direct_absorption_at_1_per_μm_eV": 1.91, "onset_above_band_gap_eV": 0.58, "onset_of_direct_absorption_at_10_per_μm_eV": 2.07, "direct_absorption_at_589_nm_per_μm": 8.8, "efficiency_of_an_ideal_solar_cell_0.5_μm_thick_by_direct_absorption_percent": 8.5}, "ground_state": {"method": "r²SCAN+U", "program": "dft", "energy_above_hull_meV_per_atom": 85, "magnetic_order": "ferromagnetic", "kind_of_order_is_decided_in_this_method": false}, "notes_on_the_results": {"notes": ["Every transition is moved up by 0.38 eV, which makes the least direct gap 1.64 eV, as in HSE06. The band gap in HSE06 is 1.33 eV, and without phonons nothing is absorbed between the two.", "The transition across r²SCAN+U's least direct gap, at a point near k = (0.02, 0, 0.34), is forbidden or nearly so: its Kane energy 2|p|²/m is under 0.01 eV. The first transition at that point whose mean Kane energy is 1 eV or more lies 2.85 eV higher.", "The polarisations' onsets lie close together: their spread, from where one reaches 1 per μm to where all do, is 0.06 eV.", "Up to 9 eV, the mean ε₂, smoothed by 0.1 eV, has peaks of 1.1 at 2.1 eV, 4.5 at 5.0 eV, 5.2 at 7.1 eV and 5.4 at 8.3 eV.", "Light of 589 nm lies above the direct gap, so the index there is the real part of a complex one, which we haven't tested and which can change fast with the wavelength. The mean index doesn't rise from 656 nm to 486, where it is 2.37 and 2.22, so it has no Abbe number.", "Sunlight (AM1.5G) offers 35.2 mA/cm² above the band gap of 1.33 eV, of which a film 500 nm thick on a mirror, with no reflection at its front, absorbs 9.2 by direct transitions. With only the radiative loss of a perfect absorber with that gap, a film's efficiency would be 8.5%. With so indirect a gap a real film also absorbs with a phonon's help, as silicon does, and could be far more efficient.", "HSE06 can hold up moments and open a false gap in a compound of a 4d or 5d metal that is really a metal, as many ruthenates and molybdates are.", "The remaining notes are on the crystal's structure and ground state.", "The crystal's relaxation moved far from the starting structure.", "The magnetic order is undecided, since the lowest states are too close to rank with confidence.", "The gap depends on the order: in r²SCAN+U and on the same k-points, another state, with opposed spins and no net moment, has a gap that is 0.37 eV wider."]}, "run_times": {"this_property": ["HSE06 single point with band energies (20 atoms, 36 k-points, bands at 8 k-points, spin-polarised): 78 s on 16 vCPUs (AMD EPYC).", "PBEsol+U single point, 2 runs (20 atoms, 12 k-points, spin-polarised): 12 to 14 s each on 4 vCPUs (AMD EPYC).", "PBEsol+U search for the lowest filling of the orbitals (20 atoms, 12 k-points, spin-polarised, light settings): 2.6 min on 4 vCPUs (AMD EPYC).", "HSE06 single point with band energies (20 atoms, 36 k-points, bands at 8 k-points, spin-polarised): 9.2 min on 16 vCPUs (AMD EPYC).", "r²SCAN+U single point with independent-particle optics, 2 runs (20 atoms, 160 k-points, spin-polarised): 74 s (1 k-point for the optics, 80 empty bands) and 16 min (114 empty bands, k·p interpolation between the k-points) on 16 vCPUs (AMD EPYC).", "Together these used 7.6 vCPU-hours."]}}